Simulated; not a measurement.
{"series": "Capture at the levels of C_O–N_O in monoclinic HfO₂", "what_changes": "the charge", "about": "These values are gathered from the members' own records, and the series may have further members that aren't given here. A pair of members is compared in the methods that have both. The methods disagree on it if two put it in opposite orders, each by more than any stated margin, and it's otherwise too close to tell if one is within that margin. Signs are counted likewise. A percentage is null where the mean size is within the margin. Agreement between methods doesn't show that they're right.", "quantities": [{"quantity": "the level above the valence band, in eV", "methods_and_checks": ["DFT, in supercells of 120 to 224 sites, with the screened hybrid HSE06, r²SCAN with 1/ε∞ of exact exchange (DD-r²SCAN), the middle-range hybrid HISS and plain r²SCAN. Each has its own band edges and its own curves, along the line between the two charges' minima. A small v is a vacancy. HSE06's levels passed their lab check, missing 55 measured ones, mostly in Si, Ge and GaN, by 0.13 eV on average (10% of the gap), while HISS's and r²SCAN's failed it. HSE06's differences within a host missed by 0.14 eV, nearly their own mean size, its only three in oxides were about 0.4 eV too shallow, and no gate oxide or silicon nitride was checked."], "members": [{"member": "(+3/+2)", "note": "It lies on site 2 of O's 2 kinds (3 Hf at a mean 2.08 Å in the crystal) and site 2 of O's 2 kinds (3 Hf at a mean 2.08 Å in the crystal). Its own record has further notes. In C_O–N_O(+3), C has left its site. In C_O–N_O(+2), C has left its site.", "HSE06": 2.88, "DD-r²SCAN": 3.29, "HISS": 3.44, "r²SCAN": 2.09}, {"member": "(+2/+1)", "note": "It lies on site 2 of O's 2 kinds (3 Hf at a mean 2.08 Å in the crystal) and site 2 of O's 2 kinds (3 Hf at a mean 2.08 Å in the crystal). Its own record has further notes. In C_O–N_O(+2), C has left its site. In C_O–N_O(+1), C has left its site.", "HSE06": 3.2, "DD-r²SCAN": 3.73, "HISS": 3.86, "r²SCAN": 2.46}, {"member": "(0/-1)", "note": "It lies on site 1 of O's 2 kinds (4 Hf at a mean 2.20 Å in the crystal) and site 2 of O's 2 kinds (3 Hf at a mean 2.08 Å in the crystal). 0 is never the stable charge. -1 is never the stable charge.", "HSE06": 3.64, "DD-r²SCAN": 4.15, "HISS": 4.3, "r²SCAN": 2.86}, {"member": "(-2/-3)", "note": "It lies on site 1 of O's 2 kinds (4 Hf at a mean 2.20 Å in the crystal) and site 1 of O's 2 kinds (4 Hf at a mean 2.20 Å in the crystal). -2 is never the stable charge. Its own record has further notes.", "HSE06": 3.26, "DD-r²SCAN": 3.79, "HISS": 3.96, "r²SCAN": 2.54}], "agreement": {"margin": 0.03, "all methods": {"on_each_member's_sign": {"agree": 4, "disagree": 0}, "on_each_pair's_order": {"agree": 6, "disagree": 0}}, "DD-r²SCAN against HSE06": {"on_each_member's_sign": {"agree": 4, "disagree": 0}, "on_each_pair's_order": {"agree": 6, "disagree": 0}, "mean_difference": 0.495, "mean_absolute_difference_as_percent_of_the_mean_size": 15.3, "mean_absolute_difference_in_changes_between_members_as_percent_of_their_mean_size": 16.2}, "HISS against HSE06": {"on_each_member's_sign": {"agree": 4, "disagree": 0}, "on_each_pair's_order": {"agree": 6, "disagree": 0}, "mean_difference": 0.645, "mean_absolute_difference_as_percent_of_the_mean_size": 19.9, "mean_absolute_difference_in_changes_between_members_as_percent_of_their_mean_size": 17.9}, "r²SCAN against HSE06": {"on_each_member's_sign": {"agree": 4, "disagree": 0}, "on_each_pair's_order": {"agree": 6, "disagree": 0}, "mean_difference": -0.758, "mean_absolute_difference_as_percent_of_the_mean_size": 23.3, "mean_absolute_difference_in_changes_between_members_as_percent_of_their_mean_size": 10.7}}}, {"quantity": "the mean of the two charges' relaxation energies, in eV", "methods_and_checks": ["DFT, in supercells of 120 to 224 sites, with the screened hybrid HSE06, r²SCAN with 1/ε∞ of exact exchange (DD-r²SCAN), the middle-range hybrid HISS and plain r²SCAN. Each has its own band edges and its own curves, along the line between the two charges' minima. A small v is a vacancy. These missed their lab check: 20 in HSE06, mostly in GaN, were too large by 0.17 eV on average (53% of their mean), as an offset and not a factor, though changes within a host were good to 28%."], "members": [{"member": "(+3/+2)", "note": "It lies on site 2 of O's 2 kinds (3 Hf at a mean 2.08 Å in the crystal) and site 2 of O's 2 kinds (3 Hf at a mean 2.08 Å in the crystal). Its own record has further notes. In C_O–N_O(+3), C has left its site. In C_O–N_O(+2), C has left its site.", "HSE06": 1.2, "DD-r²SCAN": 1.25, "HISS": 1.32, "r²SCAN": 1.1}, {"member": "(+2/+1)", "note": "It lies on site 2 of O's 2 kinds (3 Hf at a mean 2.08 Å in the crystal) and site 2 of O's 2 kinds (3 Hf at a mean 2.08 Å in the crystal). Its own record has further notes. In C_O–N_O(+2), C has left its site. In C_O–N_O(+1), C has left its site.", "HSE06": 0.97, "DD-r²SCAN": 0.99, "HISS": 1.04, "r²SCAN": 0.9}, {"member": "(0/-1)", "note": "It lies on site 1 of O's 2 kinds (4 Hf at a mean 2.20 Å in the crystal) and site 2 of O's 2 kinds (3 Hf at a mean 2.08 Å in the crystal). 0 is never the stable charge. -1 is never the stable charge.", "HSE06": 1.14, "DD-r²SCAN": 1.18, "HISS": 1.23}, {"member": "(-2/-3)", "note": "It lies on site 1 of O's 2 kinds (4 Hf at a mean 2.20 Å in the crystal) and site 1 of O's 2 kinds (4 Hf at a mean 2.20 Å in the crystal). -2 is never the stable charge. Its own record has further notes.", "DD-r²SCAN": 0.98, "HISS": 1.02}]}, {"quantity": "the classical barrier to capturing an electron, in eV, where the level is in the gap and the curves give one under 2.5", "methods_and_checks": ["DFT, in supercells of 120 to 224 sites, with the screened hybrid HSE06, r²SCAN with 1/ε∞ of exact exchange (DD-r²SCAN), the middle-range hybrid HISS and plain r²SCAN. Each has its own band edges and its own curves, along the line between the two charges' minima. A small v is a vacancy. These missed their lab check: half of 16 in HSE06 were 0.12 to 2.3 eV where the measured activation energy is under 0.09, so a high one doesn't show that the real capture is slow."], "members": [{"member": "(+3/+2)", "note": "It lies on site 2 of O's 2 kinds (3 Hf at a mean 2.08 Å in the crystal) and site 2 of O's 2 kinds (3 Hf at a mean 2.08 Å in the crystal). Its own record has further notes. In C_O–N_O(+3), C has left its site. In C_O–N_O(+2), C has left its site. DD-r²SCAN's and r²SCAN's rest on an extended curve."}, {"member": "(+2/+1)", "note": "It lies on site 2 of O's 2 kinds (3 Hf at a mean 2.08 Å in the crystal) and site 2 of O's 2 kinds (3 Hf at a mean 2.08 Å in the crystal). Its own record has further notes. In C_O–N_O(+2), C has left its site. In C_O–N_O(+1), C has left its site."}, {"member": "(0/-1)", "note": "It lies on site 1 of O's 2 kinds (4 Hf at a mean 2.20 Å in the crystal) and site 2 of O's 2 kinds (3 Hf at a mean 2.08 Å in the crystal). 0 is never the stable charge. -1 is never the stable charge."}, {"member": "(-2/-3)", "note": "It lies on site 1 of O's 2 kinds (4 Hf at a mean 2.20 Å in the crystal) and site 1 of O's 2 kinds (4 Hf at a mean 2.20 Å in the crystal). -2 is never the stable charge. Its own record has further notes."}]}, {"quantity": "the classical barrier to capturing a hole, in eV, where the level is in the gap and the curves give one under 2.5", "methods_and_checks": ["DFT, in supercells of 120 to 224 sites, with the screened hybrid HSE06, r²SCAN with 1/ε∞ of exact exchange (DD-r²SCAN), the middle-range hybrid HISS and plain r²SCAN. Each has its own band edges and its own curves, along the line between the two charges' minima. A small v is a vacancy. These missed their lab check: half of 16 in HSE06 were 0.12 to 2.3 eV where the measured activation energy is under 0.09, so a high one doesn't show that the real capture is slow."], "members": [{"member": "(+3/+2)", "note": "It lies on site 2 of O's 2 kinds (3 Hf at a mean 2.08 Å in the crystal) and site 2 of O's 2 kinds (3 Hf at a mean 2.08 Å in the crystal). Its own record has further notes. In C_O–N_O(+3), C has left its site. In C_O–N_O(+2), C has left its site."}, {"member": "(+2/+1)", "note": "It lies on site 2 of O's 2 kinds (3 Hf at a mean 2.08 Å in the crystal) and site 2 of O's 2 kinds (3 Hf at a mean 2.08 Å in the crystal). Its own record has further notes. In C_O–N_O(+2), C has left its site. In C_O–N_O(+1), C has left its site."}, {"member": "(0/-1)", "note": "It lies on site 1 of O's 2 kinds (4 Hf at a mean 2.20 Å in the crystal) and site 2 of O's 2 kinds (3 Hf at a mean 2.08 Å in the crystal). 0 is never the stable charge. -1 is never the stable charge."}, {"member": "(-2/-3)", "note": "It lies on site 1 of O's 2 kinds (4 Hf at a mean 2.20 Å in the crystal) and site 1 of O's 2 kinds (4 Hf at a mean 2.20 Å in the crystal). -2 is never the stable charge. Its own record has further notes. HSE06's, DD-r²SCAN's, HISS's and r²SCAN's rest on an extended curve."}]}]}